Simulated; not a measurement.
{"formula": "Ag3In(AsO4)2", "space_group": "C2/m", "property": "Seebeck coefficient against doping and temperature", "of": {"carriers": "electrons"}, "method": {"name": "Boltzmann equation at a constant relaxation time, on HSE06's bands with spin–orbit coupling, as our own script fitted them to its levels and r²SCAN's", "program": "The DFT code and BoltzTraP2 26.3.1", "known_error": "In our tests on 16 doped crystals with gaps under 1 eV in r²SCAN, it missed 66 measured coefficients by 20 μV/K in the median, and nine in ten by under 70."}, "notes": ["BoltzTraP2 interpolated the bands from 200 k-points that symmetry leaves distinct, and misses further points near the edges by about 1 meV.", "Each mass is that of one parabolic band with as many electrons and the same conductivity or Seebeck coefficient.", "The values without an axis are for grains of all orientations side by side. In so low a symmetry the axes are the conductivity's principal ones, which are found anew at each doping and temperature.", "While one sign of carrier conducts, the coefficient depends on how the relaxation time changes with energy, and not on its length. The second set of values has scattering in proportion to the density of states, which in doped crystals missed measurements by more, nearly always falling short, and sometimes had the wrong sign.", "The highest power factor is sought among the dopings of 10¹⁷ to 10²¹ per cm³ that give the coefficient the carriers' own sign, and leave the Fermi level within 0.5 eV of the gap.", "Doping only moves the Fermi level in the static crystal's bands, which is crude at 10²¹ per cm³. Phonon drag and polarons are left out, and whether the crystal can be so doped or so heated isn't calculated.", "The remaining notes are on the crystal's structure and ground state.", "r²SCAN puts Cu's and Ag's filled d levels too high, so such a compound's gap is typically 0.8 to 1.5 eV too narrow, and can close."], "caution": "Some of these results are doubtful; see the notes after them.", "values": {"net_doping_per_cm3": [1e+18, 1e+19, 1e+20, 1e+21], "seebeck_coefficient_microvolt_per_K": {"300 K": [-346, -162, -45, null], "600 K": [-435, -242, -86, null], "900 K": [-489, -294, -121, null]}, "seebeck_coefficient_with_scattering_by_density_of_states_microvolt_per_K": {"300 K": [-298, -124, -27, null], "600 K": [-387, -198, -55, null], "900 K": [-439, -245, -83, null]}, "seebeck_coefficient_by_axis_microvolt_per_K": {"best conducting": {"300 K": [-346, -162, -45, null], "600 K": [-435, -242, -86, null], "900 K": [-488, -293, -121, null]}, "second": {"300 K": [-346, -162, -45, null], "600 K": [-436, -243, -87, null], "900 K": [-490, -294, -122, null]}, "third": {"300 K": [-346, -162, -45, null], "600 K": [-436, -243, -86, null], "900 K": [-489, -294, -122, null]}}, "conductivity_over_relaxation_time_1e18_per_ohm_m_s": {"300 K": [0.088, 0.87, 8.2, null], "600 K": [0.086, 0.85, 8.1, null], "900 K": [0.083, 0.83, 7.9, null]}, "conductivity_over_relaxation_time_by_axis_1e18_per_ohm_m_s": {"best conducting": {"300 K": [0.095, 0.94, 8.7, null], "600 K": [0.092, 0.91, 8.6, null], "900 K": [0.089, 0.89, 8.4, null]}, "second": {"300 K": [0.088, 0.87, 8.3, null], "600 K": [0.086, 0.86, 8.2, null], "900 K": [0.084, 0.84, 8.0, null]}, "third": {"300 K": [0.081, 0.8, 7.5, null], "600 K": [0.079, 0.78, 7.5, null], "900 K": [0.077, 0.77, 7.3, null]}}, "fermi_level_above_the_conduction_band_bottom_eV": {"300 K": [-0.04, 0.04, 0.24, null], "600 K": [-0.13, 0.0, 0.23, null], "900 K": [-0.25, -0.06, 0.21, null]}, "conductivity_mass_in_electron_masses": {"300 K": [0.32, 0.32, 0.35, null], "600 K": [0.33, 0.33, 0.35, null], "900 K": [0.34, 0.34, 0.36, null]}, "seebeck_mass_in_electron_masses": {"300 K": [0.32, 0.32, 0.33, null], "600 K": [0.32, 0.32, 0.33, null], "900 K": [0.32, 0.32, 0.33, null]}, "highest_power_factor_over_relaxation_time_1e10_W_per_m_K2_s": {"300 K": 2.3, "600 K": 6.5, "900 K": 12}, "doping_at_that_power_factor_per_cm3": {"300 K": 2e+19, "600 K": 4e+19, "900 K": 8e+19}, "seebeck_coefficient_at_that_power_factor_microvolt_per_K": {"300 K": -133, "600 K": -135, "900 K": -133}, "gap_of_these_bands_eV": 2.0}, "structure": {"cell": {"a": 9.048, "b": 5.743, "c": 7.259, "beta": 92.7}, "sites": [["Ag", "2a", 0, 0, 0], ["Ag", "4i", 0.3215, 0, 0.8123], ["In", "2c", 0, 0, 0.5], ["As", "4i", 0.3443, 0, 0.2963], ["O", "4i", 0.2388, 0, 0.4816], ["O", "4i", 0.2386, 0, 0.1002], ["O", "8j", 0.0391, 0.2657, 0.7072]], "relaxed_in": "r²SCAN", "starting_structure": "a calculated one, made by putting other elements into a structure from the Materials Project or the Crystallography Open Database and relaxing it with the learned potential PET-OMat"}, "ground_state": {"method": "r²SCAN", "program": "dft", "energy_above_hull_meV_per_atom": 10, "magnetic_order": "none"}, "notes_on_the_results": {"notes": ["The bands are r²SCAN's, corrected by a fit to HSE06's own levels at 38 k-points. Near the edges the fit misses a point that is left out of it by about 2 meV, on average.", "The bands have a gap of 2.00 eV, against a gap of 0.81 eV in r²SCAN with spin–orbit coupling.", "Within 0.3 eV of their bottom, the conduction bands have minima at Γ (one valley).", "A null Seebeck coefficient at one doping is where the Fermi level would lie over 0.5 eV beyond the gap, which wasn't calculated."]}, "run_times": {"this_property": ["r²SCAN+SOC single point with band energies, 5 runs (14 atoms, 100 k-points): from 15 s (bands at 8 k-points) to 37 s (bands at 58 k-points) on 16 vCPUs, summing to 2.2 min.", "Gaussian-process model of a hybrid's correction to the bands, 3 runs: 1 to 3 s each on 4 vCPUs, summing to 6 s.", "HSE06+SOC single point with band energies, 2 runs (14 atoms, 18 k-points, light settings): 61 s (bands at 12 k-points) and 84 s (bands at 18 k-points) on 16 vCPUs (AMD EPYC).", "BoltzTraP2, band interpolation and Boltzmann transport (14 atoms, 8 bands, 200 irreducible k-points): 6 s on 4 vCPUs (Intel Xeon).", "BoltzTraP2, band interpolation and search for valleys (14 atoms, 8 bands, 200 irreducible k-points): 2 s on 4 vCPUs (Intel Xeon).", "Together these used 76 vCPU-minutes."]}}